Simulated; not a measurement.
{"material": "amorphous SiO₂/largely crystalline HfO₂ with an oxide layer of 50% Gd and 50% Ho", "family": "dipole layers between amorphous silica and largely crystalline hafnia", "design": {"dopant": "Ho", "codopant": "Gd", "share": 50}, "added_cations_1e14_per_cm2": {"Gd": 3.63, "Ho": 3.63}, "method": "Learned potentials made this structure. NEP89 quenched the two films, and PET-MAD relaxed them, and then, with every mass set to 25 u, melted the middle of the stack at 5000 K, held it at 3200 K for 4.5 ps, cooled it to 1400 K in 9 ps and then to 100 K, and relaxed it. r²SCAN in VASP at 420 eV (PAW, Γ point, dipole correction) then relaxed it for up to 12 steps, towards 0.12 eV/Å. Atoms tagged 0 stayed where the potentials put them, and those tagged 2 moved as one body. A threshold shift is the vacuum step of a blank, which is the same stack with a layer of HfO₂, less this stack's. The learned potential is poor for open 4f shells, so it melted Y in place of Gd, and only the DFT relaxation tells the two apart. There Gd is trivalent, with its 4f electrons held in the core, so their levels are left out of the gap. The learned potential is poor for open 4f shells, so it melted Y in place of Ho, and only the DFT relaxation tells the two apart. There Ho is trivalent, with its 4f electrons held in the core, so their levels are left out of the gap. Our DFT code has no PAW file of Eu, Gd or Yb with 4f in the core, so VASP calculated these cells. The undoped ones are our DFT code's.", "check_against_measurements": "This method missed its check: for six elements, differences between mean shifts were 0.32 V off, where 0.25 was allowed and predicting no change gives 0.44. That supports a large change's direction, and not its size. The other quantities are unchecked. Measured with Gd alone, in other stacks: about −0.35 V from a cap of unknown dose, though +0.11 V without the gate's silicon overlayer (Caraveo-Frescas et al., Applied Physics Letters, 2012). No measured shift was compared for Ho.", "limits": "There is no silicon channel, gate metal or fixed charge, and the layer was put at the interface by hand. The potentials have no explicit long-range electrostatics. PET-MAD's energies favour large dipoles more than r²SCAN's do, so it probably exaggerates differences between layers. The slab's free faces can set its gap. The melt's height is fixed by an assumed volume for each oxide, which the added thickness mostly repeats.", "note": "This is one small glass. Its step scatters from glass to glass by 0.6 to 1.2 V, depending on the layer, so only the mean of many is a prediction. A state's shares are of its weight inside VASP's PAW spheres, and another division would give other shares.", "caution": "Some of these results are doubtful; see the notes after them.", "zero_of_the_shifts": "The blank only adds HfO₂ to HfO₂, which should shift nothing, yet its vacuum step lies 0.26 ± 0.05 V from that of the stack with no layer, for an unknown cause. So the zero of these shifts is unsure by about that much, and those from the blank were mostly more negative than the measured ones.", "threshold_shift_of_all_cells_V": {"mean": -0.358, "standard_error": 0.07, "cells": 127, "mean_from_the_stack_with_no_layer": -0.099}, "r2SCAN": {"vacuum_step_hafnia_less_silica_eV": -1.176, "slab_gap_eV": 4.06, "highest_filled_state_shares": {"Si": 0.0, "O": 0.9, "Hf": 0.07, "Ho": 0.03, "Gd": 0.0}, "lowest_empty_state_shares": {"Si": 0.02, "O": 0.18, "Hf": 0.35, "Ho": 0.07, "Gd": 0.38}, "threshold_shift_V": -0.304, "largest_force_left_eV_per_angstrom": 0.135, "dopants": {"Gd": {"effective_coordination_number": 4.87, "oxygen_bond_angstrom": 2.266, "share_of_its_oxygens_on_Si": 0.47, "share_of_its_oxygens_on_Hf": 0.53}, "Ho": {"effective_coordination_number": 5.33, "oxygen_bond_angstrom": 2.245, "share_of_its_oxygens_on_Si": 0.1, "share_of_its_oxygens_on_Hf": 0.85}}, "Si_O_Si_bridges": 43, "oxygens_on_one_Si": 10, "O_O_bonds": 0}, "structure_from_the_learned_potentials": {"cell_angstrom": [10.5, 10.5, 29.0], "elements": "Si O Si O O O O O O Si O O Si O O O Si O O O Si O O O Si O O O O O Si O Si Si Si Si Si Si O O O O O Si Si O O O Si O O Si O Si Si O O Si O Si O O O O Si O O O O O Si O O Hf O O O O O O O O Hf Hf O Hf O O Hf O O O O O O O O O Hf Hf Hf Hf Hf Hf Hf O Hf O O O O O Hf Hf Hf Hf O O O Hf O O O Hf O O O Hf O O O O O Hf Hf O O O O Hf O Hf O O Ho O Gd Ho O O Gd Ho O Ho O O Gd Gd O O O O O O", "tags": "00101001100001000111111100000101000011100011011011010110011001000110111021122122111211212121211222121211122111121121221122221122221212211212122111111111111111111111", "positions_angstrom": [[4.132, 8.754, 5.797], [2.688, 8.373, 5.095], [9.552, 9.633, 12.121], [7.721, 10.191, 6.158], [5.708, 8.095, 11.187], [3.812, 10.216, 6.405], [1.936, 1.716, 5.915], [4.123, 3.799, 10.711], [2.75, 10.392, 13.968], [5.612, 3.394, 6.509], [0.353, 2.418, 8.005], [10.269, 0.332, 6.511], [8.254, 7.881, 8.332], [9.428, 2.837, 10.18], [8.756, 3.938, 7.767], [3.432, 5.638, 8.215], [9.342, 2.672, 8.598], [2.64, 1.713, 10.768], [1.052, 6.778, 12.754], [5.155, 1.699, 9.802], [4.203, 8.54, 10.695], [6.592, 4.061, 10.44], [8.133, 3.34, 12.319], [1.483, 6.774, 10.077], [0.407, 1.832, 6.467], [3.043, 1.366, 8.184], [9.001, 9.326, 8.315], [4.945, 4.82, 6.085], [0.233, 7.231, 5.416], [0.297, 8.879, 11.316], [9.237, 6.753, 5.855], [3.82, 7.676, 9.412], [8.638, 3.799, 6.14], [2.546, 6.866, 8.84], [3.883, 5.871, 6.66], [1.753, 7.31, 5.942], [1.445, 7.682, 11.456], [5.947, 4.465, 14.756], [4.006, 10.044, 10.158], [9.83, 2.774, 5.639], [2.514, 5.866, 5.765], [5.71, 3.415, 8.113], [10.499, 2.685, 12.7], [3.359, 2.803, 11.801], [7.04, 8.724, 5.939], [5.903, 4.229, 13.138], [10.155, 9.789, 13.648], [8.46, 1.379, 8.12], [5.366, 3.304, 9.71], [9.164, 0.672, 11.665], [4.424, 7.41, 6.685], [7.256, 7.561, 11.283], [5.634, 8.903, 5.135], [6.996, 4.455, 11.961], [9.28, 2.341, 11.714], [9.16, 6.843, 7.478], [8.917, 5.226, 5.427], [3.667, 1.037, 9.679], [7.91, 7.39, 9.809], [3.354, 1.25, 6.616], [6.888, 8.104, 7.46], [8.234, 8.641, 12.078], [7.098, 3.296, 5.843], [4.581, 2.198, 6.104], [8.854, 0.055, 7.27], [4.3, 1.8, 12.718], [2.424, 3.11, 18.009], [1.863, 7.658, 7.562], [3.455, 6.003, 17.837], [2.965, 8.247, 11.747], [4.273, 0.507, 13.694], [8.114, 7.74, 5.192], [9.177, 1.581, 23.851], [8.374, 2.416, 16.393], [7.812, 4.832, 20.264], [6.368, 1.579, 23.901], [9.178, 5.084, 23.848], [6.895, 10.077, 18.656], [1.438, 3.33, 22.089], [3.933, 8.58, 23.852], [4.581, 8.725, 16.247], [7.796, 3.296, 18.157], [9.994, 7.099, 19.815], [10.472, 10.328, 23.478], [0.203, 1.534, 19.588], [3.997, 2.333, 16.776], [3.928, 1.586, 23.847], [8.083, 8.452, 20.19], [7.806, 1.581, 22.378], [5.157, 8.047, 19.288], [3.969, 6.829, 21.892], [8.957, 6.937, 18.156], [9.184, 8.582, 23.851], [10.214, 2.139, 15.509], [9.246, 0.893, 17.64], [3.925, 5.084, 23.852], [6.367, 5.079, 23.902], [3.963, 3.337, 21.892], [0.676, 1.785, 17.386], [5.222, 6.83, 23.478], [7.053, 8.005, 18.455], [2.557, 5.082, 22.376], [8.75, 0.047, 19.466], [9.295, 3.4, 19.655], [3.468, 6.828, 19.651], [6.688, 3.331, 22.088], [10.475, 6.83, 23.473], [4.724, 3.767, 15.562], [5.032, 2.992, 18.461], [8.018, 1.673, 20.305], [10.396, 9.234, 19.75], [9.214, 3.329, 21.894], [3.552, 3.418, 19.804], [3.045, 9.988, 16.225], [7.805, 5.081, 22.377], [6.383, 4.557, 18.92], [9.217, 10.329, 21.894], [1.119, 5.081, 23.899], [10.247, 3.543, 17.718], [1.487, 10.369, 19.722], [1.118, 1.58, 23.905], [6.374, 8.582, 23.903], [6.692, 10.33, 22.086], [5.218, 3.331, 23.476], [6.459, 6.108, 17.776], [4.556, 0.897, 15.308], [6.693, 6.832, 22.091], [5.225, 10.329, 23.476], [1.441, 10.331, 22.089], [3.968, 10.327, 21.895], [2.185, 1.585, 15.931], [9.218, 6.832, 21.891], [1.557, 10.378, 17.748], [2.56, 8.582, 22.378], [2.554, 1.581, 22.378], [2.915, 1.456, 20.268], [4.088, 0.513, 17.788], [1.444, 6.832, 22.084], [2.83, 8.86, 20.221], [10.468, 3.329, 23.478], [1.853, 5.442, 15.524], [7.81, 8.581, 22.379], [1.125, 8.579, 23.901], [1.375, 7.063, 19.036], [4.871, 10.192, 19.673], [10.348, 5.082, 19.783], [6.34, 9.797, 15.391], [1.311, 5.19, 17.866], [7.515, 8.311, 16.458], [5.397, 9.92, 13.416], [0.969, 1.226, 13.978], [3.77, 6.662, 15.866], [2.408, 3.551, 12.842], [7.953, 6.216, 16.073], [7.412, 4.057, 15.411], [9.722, 6.132, 14.836], [0.815, 4.744, 13.785], [0.401, 7.861, 14.605], [7.375, 6.066, 11.968], [4.855, 5.086, 20.034], [2.437, 5.01, 20.24], [5.833, 6.072, 15.013], [7.225, 1.178, 15.619], [2.043, 8.288, 15.814]]}, "structure_after_r2SCAN": {"cell_angstrom": [10.5, 10.5, 29.0], "elements": "Si O Si O O O O O O Si O O Si O O O Si O O O Si O O O Si O O O O O Si O Si Si Si Si Si Si O O O O O Si Si O O O Si O O Si O Si Si O O Si O Si O O O O Si O O O O O Si O O Hf O O O O O O O O Hf Hf O Hf O O Hf O O O O O O O O O Hf Hf Hf Hf Hf Hf Hf O Hf O O O O O Hf Hf Hf Hf O O O Hf O O O Hf O O O Hf O O O O O Hf Hf O O O O Hf O Hf O O Ho O Gd Ho O O Gd Ho O Ho O O Gd Gd O O O O O O", "tags": "00101001100001000111111100000101000011100011011011010110011001000110111021122122111211212121211222121211122111121121221122221122221212211212122111111111111111111111", "positions_angstrom": [[4.132, 8.754, 5.797], [2.688, 8.373, 5.095], [9.601, 9.671, 12.113], [7.721, 10.191, 6.158], [5.723, 8.109, 11.194], [3.812, 10.216, 6.405], [1.936, 1.716, 5.915], [4.086, 3.915, 10.562], [3.057, 10.663, 13.785], [5.612, 3.394, 6.509], [0.353, 2.418, 8.005], [10.269, 0.332, 6.511], [8.254, 7.881, 8.332], [9.352, 2.869, 10.158], [8.756, 3.938, 7.767], [3.432, 5.638, 8.215], [9.342, 2.672, 8.598], [2.659, 1.758, 10.78], [1.02, 6.877, 12.75], [5.152, 1.74, 9.812], [4.216, 8.558, 10.69], [6.612, 4.088, 10.398], [8.127, 3.368, 12.324], [1.49, 6.795, 10.079], [0.407, 1.832, 6.467], [3.043, 1.366, 8.184], [9.001, 9.326, 8.315], [4.945, 4.82, 6.085], [0.233, 7.231, 5.416], [0.311, 8.943, 11.235], [9.237, 6.753, 5.855], [3.823, 7.69, 9.407], [8.638, 3.799, 6.14], [2.546, 6.866, 8.84], [3.883, 5.871, 6.66], [1.753, 7.31, 5.942], [1.437, 7.731, 11.444], [5.982, 4.748, 14.577], [4.01, 10.066, 10.156], [9.83, 2.774, 5.639], [2.514, 5.866, 5.765], [5.71, 3.415, 8.113], [10.566, 2.779, 12.508], [3.395, 2.94, 11.704], [7.04, 8.724, 5.939], [5.877, 4.387, 13.003], [10.292, 9.849, 13.597], [8.46, 1.379, 8.12], [5.372, 3.345, 9.687], [9.166, 0.709, 11.676], [4.424, 7.41, 6.685], [7.288, 7.61, 11.292], [5.634, 8.903, 5.135], [7.043, 4.51, 11.895], [9.266, 2.376, 11.687], [9.16, 6.843, 7.478], [8.917, 5.226, 5.427], [3.675, 1.06, 9.683], [7.92, 7.431, 9.815], [3.354, 1.25, 6.616], [6.888, 8.104, 7.46], [8.27, 8.68, 12.103], [7.098, 3.296, 5.843], [4.581, 2.198, 6.104], [8.854, 0.055, 7.27], [4.518, 2.072, 12.517], [2.721, 3.464, 17.748], [1.863, 7.658, 7.562], [3.768, 6.395, 17.545], [2.97, 8.279, 11.739], [4.554, 0.798, 13.492], [8.114, 7.74, 5.192], [9.544, 1.998, 23.518], [8.686, 2.816, 16.091], [8.132, 5.225, 19.951], [6.735, 1.996, 23.568], [9.545, 5.501, 23.515], [7.258, 10.449, 18.304], [1.805, 3.747, 21.756], [4.301, 8.997, 23.519], [4.851, 9.051, 15.962], [8.12, 3.68, 17.855], [10.333, 7.534, 19.497], [10.84, 10.745, 23.144], [0.507, 1.892, 19.277], [4.241, 2.62, 16.56], [4.296, 2.003, 23.514], [8.435, 8.87, 19.883], [8.173, 1.998, 22.045], [5.512, 8.449, 18.997], [4.336, 7.246, 21.559], [9.299, 7.362, 17.844], [9.551, 8.999, 23.518], [10.565, 2.725, 15.212], [9.578, 1.296, 17.293], [4.292, 5.501, 23.519], [6.734, 5.496, 23.569], [4.33, 3.754, 21.559], [0.983, 2.182, 17.118], [5.59, 7.247, 23.145], [7.412, 8.387, 18.16], [2.924, 5.499, 22.043], [9.114, 0.453, 19.147], [9.616, 3.82, 19.356], [3.821, 7.235, 19.333], [7.056, 3.748, 21.755], [10.842, 7.248, 23.14], [4.731, 4.149, 15.392], [5.337, 3.32, 18.196], [8.366, 2.073, 19.978], [10.741, 9.649, 19.44], [9.582, 3.746, 21.561], [3.87, 3.815, 19.505], [3.32, 10.304, 15.985], [8.172, 5.498, 22.044], [6.696, 4.891, 18.65], [9.584, 10.746, 21.561], [1.486, 5.498, 23.566], [10.577, 3.924, 17.495], [1.843, 10.773, 19.425], [1.485, 1.996, 23.572], [6.742, 8.999, 23.57], [7.059, 10.747, 21.753], [5.585, 3.748, 23.142], [6.776, 6.48, 17.583], [4.877, 1.242, 15.086], [7.06, 7.249, 21.758], [5.592, 10.746, 23.143], [1.809, 10.748, 21.756], [4.335, 10.744, 21.562], [2.459, 1.882, 15.677], [9.585, 7.249, 21.558], [1.826, 10.765, 17.47], [2.928, 8.999, 22.045], [2.921, 1.998, 22.045], [3.228, 1.874, 19.967], [4.362, 0.803, 17.562], [1.811, 7.249, 21.751], [3.184, 9.265, 19.902], [10.836, 3.746, 23.145], [1.912, 5.941, 15.413], [8.177, 8.998, 22.046], [1.492, 8.996, 23.568], [1.707, 7.478, 18.745], [5.245, 10.567, 19.382], [10.651, 5.512, 19.496], [6.681, 10.148, 15.114], [1.621, 5.56, 17.691], [7.806, 8.588, 16.138], [5.674, 10.224, 13.164], [1.158, 1.365, 13.731], [3.931, 7.068, 15.588], [2.446, 3.585, 12.809], [7.993, 6.483, 15.783], [7.422, 4.322, 15.242], [9.787, 6.121, 14.763], [0.825, 4.787, 13.839], [0.508, 7.905, 14.72], [7.469, 6.105, 11.931], [5.167, 5.478, 19.71], [2.768, 5.421, 19.921], [5.941, 6.372, 14.754], [7.676, 1.522, 15.233], [2.289, 8.66, 15.616]]}, "notes_on_the_results": {"known_limit": "Where our DFT code holds a lanthanide's 4f shell in the core, it uses pslibrary's PAW files with an added f projector. That projector was set by agreement with VASP, so a repeat in VASP isn't wholly independent. "}, "run_times": ["melt and quench of 2 cells with the learned potential PET-MAD, 64 runs (164 atoms): 2,110 to 5,670 s each on 4 vCPUs (AMD EPYC, Intel Xeon).", "r²SCAN relaxation in VASP, 128 runs (164 atoms): 1,532 to 10,243 s each on 16 vCPUs (AMD EPYC, Intel Xeon).", "HSE06 single point in VASP, 4 runs (164 atoms): 1,679 to 2,540 s each on 16 vCPUs (AMD EPYC, Intel Xeon)."]}